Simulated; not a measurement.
{"molecule": "ScH(OMe)2", "what": "The cross section and rate for the ionisation of hydridodimethoxoscandium by electrons, with its polarisability, in the gas", "formula": "C2H7O2Sc", "ligands": {"OMe": "methoxo"}, "about": "Each species is calculated as one molecule in vacuum, in its lowest form found. Molecules are chosen to fill series, and some have never been made.", "series": ["The ions of MH(OMe)2, in the gas", "The ions of ScHX2, in the gas", "The ions of ScH₃₋ₙ(OMe)ₙ, in the gas"], "method": {"structure": "The lowest form found of the neutral, a singlet, from starts that the learned potential OrbMol-v2 proposed. It was relaxed in ωB97X-D3(BJ), in PySCF.", "cross_section": "The binary-encounter-Bethe (BEB) model of Kim and Rudd (Phys. Rev. A 50, 3954), a formula with no fitted constant, on the binding and kinetic energies of Hartree–Fock orbitals from PySCF 2.15.1. Those are in def2-TZVP. The level with the largest share (99%) of the orbital that ωB97X-D3(BJ)'s ion lacks is moved to ωB97M-V's vertical ionisation energy, as is any that lies above that, and the others keep Hartree–Fock's energies, which are often too deep. The rates depend strongly on those levels, so they're rougher than the peak. It's the total over all the ions that a collision gives, but leaves out excitation followed by autoionisation. Orbitals of like energies are listed together. Atoms beyond Ne have that basis uncontracted, and SBKJC core potentials, after Huo and Kim (Chem. Phys. Lett. 319, 576). Ionisation from those cores is left out.", "on_G₀W₀'s_levels": "The same sum, on ωB97X-D3(BJ)'s orbitals in that basis, with their binding energies from PySCF's G₀W₀ (density-fitted, by analytic continuation), and with no level moved. Each estimates a band of the photoelectron spectrum, without spin–orbit coupling, though beyond about 20 eV a real band often breaks up into satellites. Levels that DFT puts deeper than 40 eV only keep DFT's energies, and are marked so. A level's make-up is Löwdin's, in the free atoms' orbitals.", "dipole_and_polarisability": "ωB97M-V without its VV10 term, in PySCF, with all electrons in x2c-TZVPPall and diffuse functions. The polarisability is the electronic part alone, from the dipole in small static fields."}, "checks_against_measurements": ["On 1 measured peak cross section of a transition metal's compound, BEB on Hartree–Fock's levels is off by 0.30 Å² (2.0%), but that is too few to judge. BEB on G₀W₀'s levels is off by 9.7%.", "The rates, and the cross sections away from the peak, aren't checked.", "On 23 measured first photoelectron bands of transition metals' compounds (mostly closed shells), G₀W₀ is off by a mean of 0.25 eV (2.6%) and at most 0.7 eV, which passes the limit of 5% that was set beforehand. Their deeper levels aren't checked.", "On 16 measured polarisabilities (of hydrides, halides, three metallocenes and OsO4), ωB97M-V is off by a mean of 0.31 Å³ (3.6%), which passes the limit of 6% that was set beforehand, as do its trends. It had no case like this one, so this counts as unchecked."], "vertical_ionisation_energy_eV": {"ωB97M-V": 9.48, "PBE0-D3(BJ)": 9.06, "r²SCAN-D4": 8.72, "B2GP-PLYP-D3(BJ)": 9.2, "CCSD(T)": 9.34}, "Hartree–Fock_orbitals_[binding_eV,kinetic_eV,electrons]": [[10.2, 17.4, 2, "moved to the ionisation energy"], [11.9, 50.6, 8], [16.1, 52.8, 2], [16.6, 34.5, 6], [16.6, 37.1, 2], [16.8, 50.1, 2], [24.5, 44.0, 4], [35.1, 71.5, 4], [44.4, 56.7, 6], [72.0, 32.5, 2], [306.6, 436.0, 4], [558.5, 794.4, 4]], "BEB_cross_section_Å²": {"10 eV": 0.107, "12 eV": 0.564, "15 eV": 1.92, "20 eV": 4.44, "30 eV": 8.28, "50 eV": 11.5, "70 eV": 12.4, "100 eV": 12.3, "200 eV": 10.1, "500 eV": 6.1, "1000 eV": 3.74}, "its_peak": {"eV": 80, "Å²": 12.5}, "BEB_rate_coefficient_for_Maxwellian_electrons_m³_per_s": {"kT = 2 eV": {"value": 3.3e-16, "with_the_methods'_highest_and_lowest_ionisation_energies": [3.3e-16, 4.8e-16]}, "kT = 3 eV": {"value": 2.6e-15, "with_the_methods'_highest_and_lowest_ionisation_energies": [2.6e-15, 3.3e-15]}, "kT = 5 eV": {"value": 1.6e-14, "with_the_methods'_highest_and_lowest_ionisation_energies": [1.6e-14, 1.9e-14]}, "kT = 10 eV": {"value": 8.4e-14, "with_the_methods'_highest_and_lowest_ionisation_energies": [8.4e-14, 9e-14]}}, "on_G₀W₀'s_levels": {"G₀W₀_levels_[binding_eV,kinetic_eV,electrons,make-up]": [[9.4, 20.8, 2, "67% H 1s"], [10.6, 54.7, 4, "71% O 2p"], [10.8, 52.4, 4, "61% O 2p"], [14.9, 55.4, 2, "53% O 2p, 25% C 2p"], [15.4, 34.0, 8, "47% C 2p, 24% O 2p"], [15.4, 52.5, 2, "53% O 2p, 24% C 2p"], [21.9, 46.1, 4, "36% C 2s, 32% H 1s"], [29.9, 71.3, 4, "62% O 2s"], [39.0, 56.1, 6, "97% Sc 3p"], [61.6, 32.2, 2, "98% Sc 3s", "DFT's"], [280.6, 435.6, 4, "99% C 1s", "DFT's"], [522.3, 793.8, 4, "100% O 1s", "DFT's"]], "BEB_cross_section_Å²": {"10 eV": 0.112, "12 eV": 0.933, "15 eV": 2.44, "20 eV": 5.5, "30 eV": 9.71, "50 eV": 13.3, "70 eV": 14.2, "100 eV": 14.0, "200 eV": 11.3, "500 eV": 6.8, "1000 eV": 4.16}, "its_peak": {"eV": 78, "Å²": 14.2}, "BEB_rate_coefficient_for_Maxwellian_electrons_m³_per_s": {"kT = 2 eV": 4.4e-16, "kT = 3 eV": 3.4e-15, "kT = 5 eV": 2e-14, "kT = 10 eV": 1e-13}, "agreement": "Its first level, at 9.42 eV, is 1% below ωB97M-V's vertical ionisation energy. Its peak is 14% above that on Hartree–Fock's levels, and its rate at kT = 3 eV is 30% above theirs."}, "in_ωB97M-V": {"dipole_moment_D": 2.75, "mean_polarisability_Å³": 11.2}, "atoms_in_ωB97X-D3(BJ)_Å": "Sc 0.000 0.000 0.000; H -1.062 -1.422 -0.539; C 1.026 0.267 3.072; O 0.533 0.065 1.780; H 1.536 1.234 3.150; H 1.741 -0.521 3.337; H 0.210 0.246 3.802; C 0.959 2.281 -2.105; O 0.484 1.258 -1.280; H 1.639 2.944 -1.557; H 1.499 1.864 -2.962; H 0.127 2.883 -2.488", "run_times": ["ωB97X-D3(BJ) relaxations of a neutral species, with its vibrations, and its single points in four functionals and with spin–orbit coupling, and its ions at that structure, its Hartree–Fock orbitals and its dipole in small fields, in PySCF (12 atoms): 1,020 s on 4 vCPUs (AMD EPYC).", "ωB97X-D3(BJ) single points of a neutral and its cation, with the neutral's Hartree–Fock orbitals and G0W0 levels, in PySCF (12 atoms): 60 s on 4 vCPUs (Intel Xeon)."]}